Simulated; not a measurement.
{"formula": "Zr5ZnSb3", "space_group": "P6_3/mcm", "property": "electric field gradients and quadrupole couplings", "method": {"name": "r²SCAN", "program": "dft", "known_error": "In our tests on 74 crystals, 83 quadrupole couplings of various elements lay typically 10% from the measured ones, and within 25% four times in five, though small ones can be far off."}, "notes": ["The gradients are for atoms at rest. Vzz is the tensor's principal value of largest size. A coupling is the size of eQVzz/h, for the isotope's tabulated quadrupole moment Q (Stone, IAEA, INDC(NDS)-0833, 2021). A site's number counts its element's sites in the structure's order.", "Spin–orbit coupling is left out, which can move the gradients at and beside Sb. In our tests it moved some heavy elements' by next to nothing, and Bi's in Bi₂Se₃ by over half."], "caution": "Some of these results are doubtful; see the notes after them.", "values": {"sites": {"Zr1": {"Vzz_1e21_V_per_m2": -2.47, "asymmetry": 0.0, "isotope": "91Zr", "quadrupole_coupling_size_MHz": 10.5, "highest_NQR_line_MHz": 3.15}, "Zr2": {"Vzz_1e21_V_per_m2": -2.46, "asymmetry": 0.46, "isotope": "91Zr", "quadrupole_coupling_size_MHz": 10.5, "highest_NQR_line_MHz": 3.02}, "Zn": {"Vzz_1e21_V_per_m2": -0.72, "asymmetry": 0.0, "isotope": "67Zn", "quadrupole_coupling_size_MHz": 2.13, "highest_NQR_line_MHz": 0.64}, "Sb": {"Vzz_1e21_V_per_m2": -5.68, "asymmetry": 0.8, "Vzz_axis": "at right angles to c", "isotope": "121Sb", "quadrupole_coupling_size_MHz": 74.6, "highest_NQR_line_MHz": 20.4}}}, "structure": {"cell": {"a": 8.635, "c": 5.847}, "sites": [["Zr", "4d", "1/3", "2/3", 0], ["Zr", "6g", 0.2677, 0, 0.25], ["Zn", "2b", 0, 0, 0], ["Sb", "6g", 0.6148, 0, 0.25]], "relaxed_in": "r²SCAN", "starting_structure": "a calculated one from the Materials Project"}, "ground_state": {"method": "r²SCAN", "program": "dft", "energy_above_hull_meV_per_atom": 0, "magnetic_order": "none"}, "notes_on_the_results": {"notes": ["By Löwdin's projections, Sb's p orbital along the axis of Vzz holds 1.25 electrons, and the two across it 1.22 each on average. These counts move charge from anions to cations, so they compare only between sites with like neighbours, and to about 0.03 electron. In our tests an imbalance of under 0.2 electron followed the gradient poorly.", "At Zr1, Zr2 and Zn, a coarser mesh of k-points may change the gradient by up to a quarter, or by 0.04 × 10²¹ V/m² where it is small.", "Where the asymmetry is near 1, Vzz's sign and axis say little."]}, "run_times": {"this_property": ["r²SCAN single point with electric field gradients, 2 runs (18 atoms): 13 s (324 k-points) and 23 s (704 k-points) on 16 vCPUs.", "r²SCAN single point (18 atoms, 324 k-points): 24 s on 16 vCPUs (AMD EPYC).", "Together these used 16 vCPU-minutes."]}}